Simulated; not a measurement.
{"formula": "TiNbP", "space_group": "Pnma", "property": "electric field gradients and quadrupole couplings", "method": {"name": "r²SCAN", "program": "dft", "known_error": "In our tests on 74 crystals, 83 quadrupole couplings of various elements lay typically 10% from the measured ones, and within 25% four times in five, though small ones can be far off."}, "notes": ["The gradients are for atoms at rest. Vzz is the tensor's principal value of largest size. A coupling is the size of eQVzz/h, for the isotope's tabulated quadrupole moment Q (Stone, IAEA, INDC(NDS)-0833, 2021)."], "caution": "Some of these results are doubtful; see the notes after them.", "structure": {"cell": {"a": 6.613, "b": 3.444, "c": 8.162}, "sites": [["Ti", "4c", 0.0363, 0.25, 0.1688], ["Nb", "4c", 0.1436, 0.25, 0.5614], ["P", "4c", 0.2533, 0.25, 0.8566]], "relaxed_in": "r²SCAN", "starting_structure": "a calculated one from the Open Quantum Materials Database"}, "values": {"sites": {"Ti": {"Vzz_1e21_V_per_m2": -1.13, "asymmetry": 0.61, "isotope": "49Ti", "quadrupole_coupling_size_MHz": 6.72, "highest_NQR_line_MHz": 1.38}, "Nb": {"Vzz_1e21_V_per_m2": -3.69, "asymmetry": 0.3, "Vzz_axis": "at 74° to its shortest bond (to P)", "isotope": "93Nb", "quadrupole_coupling_size_MHz": 28.6, "highest_NQR_line_MHz": 4.73}, "P": {"Vzz_1e21_V_per_m2": 3.06, "asymmetry": 0.41}}}, "ground_state": {"method": "r²SCAN", "program": "dft", "energy_above_hull_meV_per_atom": 40, "magnetic_order": "none"}, "notes_on_the_results": {"notes": ["By Löwdin's projections, Nb's d orbitals hold 4.55 electrons, and dxy + dx²−y² − (dxz + dyz)/2 − dz² is −0.10, with z along the axis of Vzz. These counts move charge from anions to cations, so they compare only between sites with like neighbours, and to about 0.03 electron. A positive imbalance makes Vzz more positive, but uneven p orbitals, which aren't counted, often outweigh it.", "At Ti and P, a coarser mesh of k-points may change the gradient by up to a quarter, or by 0.04 × 10²¹ V/m² where it is small.", "The remaining notes are on the crystal's structure and ground state.", "The crystal lies 40 meV per atom above another structure of this formula, one built by analogy with a form of UTiP, in space group Pnma too but with its atoms arranged differently."]}, "run_times": {"this_property": ["r²SCAN single point with electric field gradients (12 atoms, 1,008 k-points): 6 s on 16 vCPUs (AMD EPYC).", "r²SCAN single point with electric field gradients (12 atoms, 480 k-points): 17 s on 4 vCPUs (AMD EPYC).", "r²SCAN single point (12 atoms, 480 k-points): 28 s on 4 vCPUs (AMD EPYC).", "Together these used 4.6 vCPU-minutes."]}}